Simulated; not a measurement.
{"material": "amorphous Fe₃₇Ni₃₆B₁₂Si₁₀Cr₅", "nominal_atomic_percent": {"B": 12.0, "Cr": 5.0, "Fe": 37.0, "Ni": 36.0, "Si": 10.0}, "how_its_cells_were_made": "The learned potential PET-OMat-S 1.0 cooled 6 melts of about 100 atoms (starting temperature 2600 to 3000 K) at 72 to 82 K/ps, with its pressure corrected to DFT's, to 45% of their starting temperature, and then to 300 K in a few ps. VASP, in r²SCAN at one k-point, with collinear spin from a ferromagnetic start, then relaxed each glass's atoms and volume at 0 K. So fast a quench leaves more disorder than a real glass has, and the composition may really crystallise or unmix.", "cell": "Number 5 of 5. One cell's values scatter about the glass's.", "atoms_in_the_cell": {"B": 12, "Cr": 5, "Fe": 37, "Ni": 36, "Si": 10}, "structure": {"method": "A learned potential's quench, relaxed in r²SCAN by VASP.", "cubic_cell_side_angstrom": 10.252, "positions_angstrom": {"B": [[1.25, 9.6, 0.56], [2.93, 3.9, 8.48], [5.08, 8.68, 1.96], [8.15, 3.25, 3.2], [10.11, 6.0, 3.95], [0.13, 3.35, 5.69], [0.93, 6.65, 9.79], [7.92, 9.76, 7.85], [7.4, 3.26, 7.72], [5.74, 7.11, 5.42], [7.71, 0.58, 9.47], [5.5, 3.91, 0.15]], "Cr": [[5.35, 4.02, 8.12], [1.82, 4.8, 4.83], [8.12, 3.57, 5.52], [9.8, 9.98, 9.17], [9.66, 3.7, 7.74]], "Fe": [[8.86, 9.67, 3.87], [6.12, 10.11, 0.52], [0.19, 1.36, 0.77], [7.56, 4.2, 9.75], [5.25, 7.99, 9.3], [3.69, 6.76, 5.11], [0.43, 1.47, 7.78], [2.89, 8.86, 5.59], [9.87, 5.37, 5.91], [9.51, 7.66, 5.3], [7.64, 8.78, 9.54], [5.34, 6.7, 3.11], [1.45, 5.48, 8.14], [9.72, 7.35, 8.08], [3.08, 8.62, 2.96], [8.15, 1.44, 7.41], [8.92, 2.31, 9.55], [9.71, 5.28, 9.65], [6.11, 3.4, 3.87], [6.95, 7.84, 1.49], [1.53, 2.23, 4.49], [5.05, 8.94, 4.25], [7.44, 7.95, 7.04], [5.92, 0.01, 8.19], [2.12, 5.19, 0.37], [3.62, 2.6, 2.97], [6.97, 10.04, 5.77], [4.03, 7.07, 1.01], [7.72, 1.74, 1.54], [6.83, 4.24, 1.86], [3.52, 9.64, 8.25], [9.61, 7.78, 0.33], [8.17, 5.4, 3.45], [2.06, 0.83, 2.16], [3.41, 9.24, 0.45], [9.34, 3.63, 1.36], [1.52, 3.32, 2.04]], "Ni": [[4.43, 0.31, 2.21], [9.89, 1.51, 3.04], [1.98, 0.81, 9.55], [1.39, 6.96, 6.31], [8.64, 9.84, 1.31], [3.25, 0.57, 4.28], [5.41, 2.36, 1.41], [6.1, 2.27, 6.36], [10.0, 3.9, 3.78], [3.86, 2.83, 5.49], [6.36, 2.11, 9.35], [3.79, 2.03, 8.0], [3.47, 5.0, 6.81], [0.9, 9.99, 4.69], [1.3, 7.37, 3.93], [9.2, 7.55, 2.77], [1.78, 3.28, 6.92], [5.52, 6.41, 7.48], [5.72, 4.87, 5.72], [3.59, 3.23, 10.21], [2.23, 0.85, 6.49], [1.56, 8.41, 9.23], [7.27, 7.86, 4.25], [5.05, 8.58, 6.63], [3.92, 5.62, 9.24], [0.35, 5.65, 2.05], [0.5, 9.36, 2.37], [7.79, 5.22, 7.52], [6.73, 9.92, 2.86], [7.67, 1.56, 4.15], [3.27, 7.34, 7.74], [4.3, 4.64, 1.8], [1.12, 3.23, 9.53], [1.62, 7.57, 1.24], [5.95, 5.88, 0.33], [9.38, 9.7, 6.53]], "Si": [[4.25, 1.09, 10.06], [9.55, 1.43, 5.42], [7.48, 6.61, 9.15], [4.17, 4.65, 4.13], [1.17, 9.13, 7.16], [4.5, 0.55, 6.27], [7.59, 6.07, 5.54], [2.69, 6.06, 2.69], [5.44, 1.22, 4.08], [8.35, 5.92, 1.19]]}}, "density": {"method": "The volume that VASP's r²SCAN gave after the learned potential's quench.", "known_error": "Against 31 measured amorphous metals it was 3% high on average, and its root-mean-square error in a change was 9%.", "g_per_cm3": 7.47}}